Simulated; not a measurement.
{"formula": "NaW2O5(AsO4)", "space_group": "P2_12_12_1", "property": "spin–orbit splittings at the band edges", "method": {"name": "r²SCAN with spin–orbit coupling", "program": "dft", "known_error": "In our tests on 11 semiconductors with no atom heavier than tellurium, r²SCAN's split-off energies were typically 5% under the measured ones (in Carrier and Wei, arXiv:cond-mat/0403409), while its gaps are usually too narrow, and its spin splittings have had only one test against measurement (Sakano et al., arXiv:1205.3005)."}, "notes": ["The bands, and so the gap, were made self-consistent with spin–orbit coupling, with no atom moved.", "The remaining notes are on the crystal's structure and ground state.", "The gap in r²SCAN is typically 20 to 30% too narrow, by our tests."], "values": {"r²SCAN_gap_without_the_coupling_eV": 2.31, "r²SCAN_gap_with_the_coupling_eV": 2.29, "valence_top_at": "Γ", "conduction_bottom_at": "Γ", "valence_spin_splitting_meV": 0, "valence_spin_splitting_coefficient_α_eV_Å": "under 0.05", "conduction_spin_splitting_meV": 0, "conduction_spin_splitting_coefficient_α_eV_Å": 0.06}, "structure": {"cell": {"a": 4.91, "b": 8.693, "c": 16.613}, "sites": [["Na", "4a", 0.18, 0.0179, 0.3908], ["W", "4a", 0.1116, 0.1091, 0.6547], ["W", "4a", 0.1389, 0.6178, 0.4567], ["As", "4a", 0.1308, 0.2292, 0.2293], ["O", "4a", 0.0131, 0.2709, 0.1381], ["O", "4a", 0.048, 0.7514, 0.8991], ["O", "4a", 0.1048, 0.649, 0.7457], ["O", "4a", 0.1048, 0.7521, 0.1965], ["O", "4a", 0.1295, 0.4466, 0.8708], ["O", "4a", 0.1356, 0.9726, 0.0822], ["O", "4a", 0.1542, 0.2028, 0.9781], ["O", "4a", 0.2195, 0.4987, 0.0285], ["O", "4a", 0.2206, 0.0453, 0.2437]], "relaxed_in": "r²SCAN", "starting_structure": "a calculated one from the Materials Project"}, "ground_state": {"method": "r²SCAN", "program": "dft", "energy_above_hull_meV_per_atom": 0, "magnetic_order": "none"}, "notes_on_the_results": {"notes": ["Without the coupling, neither edge is a threefold level that lies clear of the other bands, so no split-off energy is given.", "Spins at the valence edge: the band's two branches lie within 1 meV of each other. Near Γ they have no splitting that is linear in k, or one with a coefficient under 0.05 eV Å.", "Spins at the conduction edge: the band's two branches lie within 1 meV of each other. Near Γ they part by 2αk, with a linear coefficient α of 0.06 eV Å along [1 0 0], under 0.05 along [0 1 0], and next to nothing at right angles to both. The spins point towards the point or away from it, in a radial pattern. Their component along any one axis makes up at most 66% of their squared length, with each direction of k weighted by its splitting squared. Rashba's pattern makes up 0% of the spins' squared length, with the same weights."]}, "run_times": {"this_property": ["r²SCAN+SOC single point with band energies (52 atoms, 12 k-points, with a search for the band edges over many further k-points): 5.8 min on 16 vCPUs (AMD EPYC)."]}}